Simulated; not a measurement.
{"material": "amorphous SiO₂/largely crystalline HfO₂ with an oxide layer of 75% Li and 25% Eu", "family": "dipole layers between amorphous silica and largely crystalline hafnia", "design": {"dopant": "Li", "codopant": "Eu", "share": 25}, "added_cations_1e14_per_cm2": {"Eu": 1.81, "Li": 5.44}, "method": "Learned potentials made this structure. NEP89 quenched the two films, and PET-MAD relaxed them, and then, with every mass set to 25 u, melted the middle of the stack at 5000 K, held it at 3200 K for 4.5 ps, cooled it to 1400 K in 9 ps and then to 100 K, and relaxed it. r²SCAN in VASP at 420 eV (PAW, Γ point, dipole correction) then relaxed it for up to 12 steps, towards 0.12 eV/Å. Atoms tagged 0 stayed where the potentials put them, and those tagged 2 moved as one body. A threshold shift is the vacuum step of a blank, which is the same stack with a layer of HfO₂, less this stack's. The learned potential is poor for open 4f shells, so it melted Y in place of Eu, and only the DFT relaxation tells the two apart. There Eu is trivalent, with its 4f electrons held in the core, so their levels are left out of the gap. Our DFT code has no PAW file of Eu, Gd or Yb with 4f in the core, so VASP calculated these cells. The undoped ones are our DFT code's.", "check_against_measurements": "This method missed its check: for six elements, differences between mean shifts were 0.32 V off, where 0.25 was allowed and predicting no change gives 0.44. That supports a large change's direction, and not its size. The other quantities are unchecked. No measured shift was compared for Eu. No measured shift was compared for Li.", "limits": "There is no silicon channel, gate metal or fixed charge, and the layer was put at the interface by hand. The potentials have no explicit long-range electrostatics. PET-MAD's energies favour large dipoles more than r²SCAN's do, so it probably exaggerates differences between layers. The slab's free faces can set its gap. The melt's height is fixed by an assumed volume for each oxide, which the added thickness mostly repeats.", "note": "This is one small glass. Its step scatters from glass to glass by 0.6 to 1.2 V, depending on the layer, so only the mean of many is a prediction. A state's shares are of its weight inside VASP's PAW spheres, and another division would give other shares.", "zero_of_the_shifts": "The blank only adds HfO₂ to HfO₂, which should shift nothing, yet its vacuum step lies 0.26 ± 0.05 V from that of the stack with no layer, for an unknown cause. So the zero of these shifts is unsure by about that much, and those from the blank were mostly more negative than the measured ones.", "threshold_shift_of_all_cells_V": {"mean": -0.708, "standard_error": 0.075, "cells": 128, "mean_from_the_stack_with_no_layer": -0.443}, "r2SCAN": {"vacuum_step_hafnia_less_silica_eV": -0.282, "slab_gap_eV": 4.456, "highest_filled_state_shares": {"O": 0.94, "Si": 0.0, "Hf": 0.06, "Eu": 0.0, "Li": 0.0}, "lowest_empty_state_shares": {"O": 0.18, "Si": 0.0, "Hf": 0.8, "Eu": 0.02, "Li": 0.0}, "threshold_shift_V": -0.686, "largest_force_left_eV_per_angstrom": 0.354, "dopants": {"Eu": {"effective_coordination_number": 5.51, "oxygen_bond_angstrom": 2.354, "share_of_its_oxygens_on_Si": 0.5, "share_of_its_oxygens_on_Hf": 0.5}, "Li": {"effective_coordination_number": 3.34, "oxygen_bond_angstrom": 1.985, "share_of_its_oxygens_on_Si": 0.47, "share_of_its_oxygens_on_Hf": 0.58}}, "Si_O_Si_bridges": 44, "oxygens_on_one_Si": 8, "O_O_bonds": 0}, "structure_from_the_learned_potentials": {"cell_angstrom": [10.5, 10.5, 28.0], "elements": "O O O Si O O Si O O Si Si Si O O Si Si O Si O Si O Si Si Si O O Si O Si O O O Si Si O O Si O O Si O O Si O O O O O O O O O O Si O Si Si O O Si O O O O O O O O Si O O O O Hf Hf O O O O O O O O Hf Hf O O Hf O O O Hf O O O O Hf Hf O O O O Hf O Hf O O O Hf O Hf Hf O O O O O Hf Hf Hf O O O Hf Hf O O Hf O Hf O O O Hf O Hf O O O O Hf O Hf O Eu O Li Li Li O Li O O Li O O Li Eu", "tags": "01101111001111000100001000001101110101111011110100001100111001111000101021211221222121121211111111222211122221221211122112212211122222112112221111111111111111", "positions_angstrom": [[9.99, 1.163, 5.506], [4.011, 1.139, 10.449], [4.028, 7.858, 13.301], [6.334, 0.602, 7.295], [10.232, 8.42, 9.5], [8.128, 5.088, 12.426], [7.892, 3.551, 11.897], [10.459, 9.613, 12.011], [8.33, 4.993, 7.998], [7.31, 4.896, 9.262], [0.163, 1.681, 9.375], [4.412, 8.512, 10.044], [8.143, 9.44, 10.707], [0.547, 2.732, 10.565], [10.016, 8.405, 7.886], [2.273, 7.023, 7.116], [2.165, 5.665, 6.218], [7.791, 6.503, 11.702], [5.89, 4.426, 8.582], [10.462, 2.546, 6.295], [2.137, 4.033, 8.287], [7.879, 7.685, 6.072], [4.691, 4.892, 14.332], [8.198, 4.75, 6.381], [9.816, 9.944, 7.385], [5.176, 10.099, 6.744], [4.969, 8.501, 6.965], [7.59, 0.715, 6.277], [5.755, 2.338, 13.635], [7.232, 6.218, 10.169], [8.616, 7.689, 7.51], [6.339, 3.22, 12.394], [1.255, 4.035, 11.255], [9.59, 8.748, 11.0], [2.608, 6.528, 8.641], [7.798, 3.699, 10.26], [9.007, 10.452, 6.06], [1.175, 3.769, 12.796], [2.856, 4.352, 10.693], [7.814, 0.334, 10.01], [2.164, 0.439, 12.116], [3.49, 7.952, 6.521], [4.97, 6.984, 12.349], [9.162, 7.326, 11.681], [9.213, 1.103, 9.795], [5.057, 0.989, 12.924], [8.546, 9.016, 5.309], [8.926, 2.537, 12.514], [6.987, 0.029, 8.66], [0.841, 7.789, 7.165], [8.214, 6.169, 5.538], [1.482, 3.083, 5.934], [4.423, 7.085, 10.815], [5.269, 0.569, 11.334], [6.249, 7.796, 6.228], [5.566, 3.624, 7.183], [2.158, 5.19, 9.419], [6.568, 7.275, 12.446], [1.445, 0.687, 9.465], [2.477, 4.132, 6.702], [10.492, 2.224, 7.877], [6.63, 1.96, 14.87], [5.318, 9.478, 11.016], [2.952, 9.236, 10.106], [4.797, 5.403, 12.747], [5.664, 2.043, 7.496], [4.088, 3.887, 6.555], [4.992, 8.235, 8.554], [2.574, 0.284, 10.57], [6.736, 4.058, 6.134], [0.763, 5.306, 10.291], [9.41, 3.754, 5.951], [3.479, 0.326, 20.678], [8.612, 0.376, 18.522], [2.066, 5.582, 21.162], [2.371, 7.178, 16.972], [2.196, 8.987, 18.892], [8.687, 2.084, 22.642], [8.689, 9.08, 22.643], [2.264, 5.606, 18.994], [0.951, 0.333, 20.877], [6.202, 3.834, 20.878], [0.629, 9.084, 22.689], [3.68, 7.648, 15.285], [9.983, 0.332, 22.269], [10.34, 7.259, 16.935], [10.04, 5.394, 18.64], [2.067, 9.082, 21.163], [3.33, 5.578, 14.888], [8.688, 5.584, 22.645], [4.735, 9.107, 18.573], [8.78, 3.731, 18.526], [7.548, 2.104, 19.081], [9.906, 2.01, 18.026], [4.819, 5.621, 18.875], [1.934, 1.954, 14.747], [3.712, 7.25, 18.597], [6.21, 5.386, 17.27], [8.73, 7.327, 20.685], [3.437, 9.08, 22.636], [8.731, 0.328, 20.686], [0.628, 2.084, 22.69], [1.119, 8.895, 17.118], [2.192, 9.056, 15.217], [0.95, 5.492, 17.262], [6.203, 0.335, 20.877], [3.477, 3.83, 20.679], [0.949, 3.832, 20.874], [4.73, 7.332, 22.264], [7.547, 5.602, 19.004], [7.319, 9.084, 21.17], [2.065, 2.084, 21.162], [4.98, 9.233, 15.503], [5.876, 2.083, 22.691], [5.116, 3.665, 17.376], [10.438, 4.151, 16.11], [7.455, 0.084, 16.916], [4.73, 0.332, 22.263], [9.983, 3.832, 22.268], [0.71, 2.237, 16.362], [2.683, 2.098, 19.101], [0.952, 7.332, 20.876], [6.204, 7.334, 20.879], [3.563, 3.902, 18.541], [4.73, 3.832, 22.263], [5.877, 5.582, 22.691], [7.434, 7.368, 17.049], [6.178, 9.003, 17.152], [4.917, 7.13, 16.887], [7.317, 2.084, 21.169], [3.435, 2.081, 22.633], [3.437, 5.584, 22.634], [0.63, 5.582, 22.689], [9.982, 7.332, 22.268], [4.45, 3.262, 14.117], [8.844, 7.326, 18.449], [3.479, 7.328, 20.678], [4.496, 0.894, 17.06], [7.545, 9.047, 19.045], [8.728, 3.831, 20.686], [7.318, 5.583, 21.171], [5.877, 9.085, 22.69], [3.351, 0.296, 18.514], [7.758, 4.074, 16.912], [0.308, 1.551, 13.063], [9.89, 1.459, 15.112], [8.099, 0.952, 15.308], [8.7, 3.918, 15.3], [4.596, 4.06, 11.413], [9.97, 9.38, 18.19], [2.258, 3.833, 14.333], [1.816, 0.4, 17.065], [2.174, 3.795, 17.094], [6.05, 2.121, 16.76], [6.722, 1.146, 10.908], [5.967, 5.301, 15.18], [1.647, 9.163, 12.652], [3.497, 0.478, 15.172]]}, "structure_after_r2SCAN": {"cell_angstrom": [10.5, 10.5, 28.0], "elements": "O O O Si O O Si O O Si Si Si O O Si Si O Si O Si O Si Si Si O O Si O Si O O O Si Si O O Si O O Si O O Si O O O O O O O O O O Si O Si Si O O Si O O O O O O O O Si O O O O Hf Hf O O O O O O O O Hf Hf O O Hf O O O Hf O O O O Hf Hf O O O O Hf O Hf O O O Hf O Hf Hf O O O O O Hf Hf Hf O O O Hf Hf O O Hf O Hf O O O Hf O Hf O O O O Hf O Hf O Eu O Li Li Li O Li O O Li O O Li Eu", "tags": "01101111001111000100001000001101110101111011110100001100111001111000101021211221222121121211111111222211122221221211122112212211122222112112221111111111111111", "positions_angstrom": [[9.99, 1.163, 5.506], [3.954, 1.072, 10.472], [3.779, 7.676, 13.109], [6.334, 0.602, 7.295], [10.195, 8.383, 9.508], [7.991, 5.067, 12.41], [7.783, 3.54, 11.872], [10.369, 9.629, 11.991], [8.33, 4.993, 7.998], [7.31, 4.896, 9.262], [0.128, 1.679, 9.386], [4.353, 8.445, 10.01], [8.091, 9.394, 10.684], [0.464, 2.77, 10.539], [10.016, 8.405, 7.886], [2.273, 7.023, 7.116], [2.165, 5.665, 6.218], [7.696, 6.498, 11.712], [5.89, 4.426, 8.582], [10.462, 2.546, 6.295], [2.137, 4.033, 8.287], [7.879, 7.685, 6.072], [4.5, 4.74, 14.139], [8.198, 4.75, 6.381], [9.816, 9.944, 7.385], [5.176, 10.099, 6.744], [4.969, 8.501, 6.965], [7.59, 0.715, 6.277], [5.675, 2.267, 13.547], [7.229, 6.226, 10.148], [8.616, 7.689, 7.51], [6.221, 3.151, 12.288], [1.196, 4.043, 11.268], [9.533, 8.706, 11.0], [2.608, 6.528, 8.641], [7.77, 3.679, 10.237], [9.007, 10.452, 6.06], [1.089, 3.74, 12.797], [2.798, 4.308, 10.686], [7.79, 0.306, 10.016], [2.225, 0.218, 12.208], [3.49, 7.952, 6.521], [4.83, 6.848, 12.236], [9.075, 7.322, 11.744], [9.182, 1.082, 9.799], [5.038, 0.855, 12.909], [8.546, 9.016, 5.309], [8.789, 2.525, 12.516], [6.987, 0.029, 8.66], [0.841, 7.789, 7.165], [8.214, 6.169, 5.538], [1.482, 3.083, 5.934], [4.358, 6.981, 10.686], [5.226, 0.472, 11.314], [6.249, 7.796, 6.228], [5.566, 3.624, 7.183], [2.134, 5.189, 9.425], [6.413, 7.215, 12.408], [1.385, 0.67, 9.577], [2.477, 4.132, 6.702], [10.492, 2.224, 7.877], [6.636, 1.967, 14.736], [5.25, 9.39, 11.004], [2.903, 9.18, 10.016], [4.684, 5.259, 12.571], [5.664, 2.043, 7.496], [4.088, 3.887, 6.555], [4.992, 8.235, 8.554], [2.536, 0.175, 10.621], [6.736, 4.058, 6.134], [0.739, 5.334, 10.292], [9.41, 3.754, 5.951], [3.06, 0.079, 20.349], [8.215, 0.12, 18.243], [1.648, 5.335, 20.834], [1.972, 6.968, 16.672], [1.778, 8.723, 18.587], [8.268, 1.837, 22.314], [8.27, 8.833, 22.315], [1.823, 5.366, 18.685], [0.532, 0.086, 20.549], [5.784, 3.587, 20.549], [0.21, 8.836, 22.361], [3.33, 7.443, 15.056], [9.564, 0.085, 21.941], [9.943, 6.983, 16.626], [9.602, 5.268, 18.488], [1.648, 8.835, 20.834], [3.115, 5.399, 14.642], [8.269, 5.337, 22.316], [4.305, 8.877, 18.275], [8.472, 3.473, 18.197], [7.152, 1.834, 18.75], [9.574, 1.638, 17.909], [4.362, 5.374, 18.599], [1.63, 1.799, 14.67], [3.299, 7.034, 18.303], [5.82, 5.153, 17.075], [8.312, 7.08, 20.357], [3.018, 8.833, 22.307], [8.312, 0.081, 20.358], [0.21, 1.836, 22.362], [0.705, 8.646, 16.816], [1.828, 8.839, 14.872], [0.476, 5.284, 17.091], [5.784, 0.088, 20.549], [3.059, 3.583, 20.351], [0.531, 3.585, 20.546], [4.312, 7.085, 21.936], [7.123, 5.388, 18.715], [6.9, 8.836, 20.842], [1.646, 1.836, 20.834], [4.63, 8.994, 15.272], [5.458, 1.836, 22.362], [4.639, 3.477, 17.029], [9.819, 3.75, 16.389], [7.087, -0.207, 16.617], [4.311, 0.084, 21.934], [9.564, 3.585, 21.94], [0.409, 1.946, 16.314], [2.212, 1.878, 18.72], [0.533, 7.085, 20.548], [5.785, 7.087, 20.551], [3.12, 3.686, 18.202], [4.312, 3.585, 21.935], [5.458, 5.335, 22.363], [7.06, 7.12, 16.769], [5.825, 8.736, 16.916], [4.542, 6.904, 16.653], [6.898, 1.837, 20.841], [3.017, 1.834, 22.304], [3.019, 5.337, 22.306], [0.212, 5.334, 22.361], [9.564, 7.085, 21.94], [4.296, 3.095, 13.955], [8.45, 7.094, 18.17], [3.061, 7.081, 20.349], [4.104, 0.707, 16.786], [7.113, 8.799, 18.745], [8.309, 3.584, 20.358], [6.899, 5.336, 20.843], [5.458, 8.838, 22.362], [2.952, 0.057, 18.195], [7.234, 3.722, 16.759], [0.138, 1.387, 12.979], [9.625, 1.206, 15.012], [7.839, 0.594, 15.078], [8.121, 3.262, 15.162], [4.552, 3.877, 11.266], [9.552, 9.076, 17.881], [2.098, 3.663, 14.45], [1.404, 0.103, 16.818], [1.774, 3.678, 16.676], [5.842, 2.0, 16.715], [6.674, 1.07, 10.913], [5.767, 5.15, 14.984], [1.447, 8.982, 12.848], [3.277, 0.304, 14.748]]}, "run_times": ["melt and quench of 2 cells with the learned potential PET-MAD, 64 runs (158 atoms): 2,385 to 8,023 s each on 4 vCPUs (AMD EPYC, Intel Xeon).", "r²SCAN relaxation in VASP, 128 runs (158 atoms): 841 to 3,343 s each on 16 vCPUs (AMD EPYC, Intel Xeon).", "HSE06 single point in VASP, 4 runs (158 atoms): 1,158 to 1,667 s each on 16 vCPUs (AMD EPYC, Intel Xeon)."]}